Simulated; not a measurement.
{"formula": "CuZnPtO4", "space_group": "Imma", "property": "band gap and magnetic moments under pressure", "method": {"name": "r²SCAN, from cells of slightly less and more volume with the shape and atoms relaxed, at 0 K", "program": "dft", "known_error": "In our tests of r²SCAN on nine mostly stiff crystals without moments, the gap's dE/d ln V was on average 1.0 eV from the measured one and its dE/dP 7 meV per GPa, though a soft crystal's error per GPa can be many times that, and those tests say nothing of a magnet's slopes."}, "notes": ["The slopes leave out spin–orbit coupling, which can change them.", "The remaining notes are on the crystal's structure and ground state.", "r²SCAN binds monovalent Cu in oxides too weakly against divalent Cu and the metal, by about 0.1 eV for each Cu atom in our test against measurement. So it makes Cu₂O unstable against CuO and Cu, though the real one is stable.", "r²SCAN can choose the wrong magnetic order, or give one to a crystal that really has none."], "caution": "Some of these results are doubtful; see the notes after them.", "structure": {"cell": {"a": 5.692, "b": 6.057, "c": 9.016}, "sites": [["Cu", "4c", 0.25, 0.25, 0.25], ["Zn", "4e", 0, 0.25, 0.6607], ["Pt", "4a", 0, 0, 0], ["O", "8h", 0, 0.0294, 0.2235], ["O", "8i", 0.2333, 0.25, 0.9818]], "relaxed_in": "r²SCAN", "starting_structure": "a calculated one from the Alexandria database"}, "values": {"gap_slope_with_pressure_meV_per_GPa": 6.4, "gap_slope_with_log_volume_eV": -1.07, "least_direct_gap_slope_with_log_volume_eV": null, "log_moment_slope_with_log_volume": 0.06, "hydrostatic_bulk_modulus_GPa": 168}, "ground_state": {"method": "r²SCAN", "program": "dft", "energy_above_hull_meV_per_atom": 2, "band_gap_eV": 1.3, "band_gap_with_spin_orbit_eV": 1.36, "magnetic_order": "antiferromagnetic"}, "notes_on_the_results": {"notes": ["With 2% less and more volume (steps of 0.02 in ln V), and the shape and atoms relaxed, in the same magnetic order, the pressure changes by +3.52 and −3.21 GPa, which is a bulk modulus of 168 GPa. Each 1% of volume changes a by 0.35%, b by 0.22% and c by 0.43%.", "The r²SCAN gap changes by +21 meV when squeezed and by −22 meV when stretched, so dE/d ln V is −1.07 eV and dE/dP is 6.4 meV per GPa.", "The least direct gap changes by −1 meV when squeezed and by −24 meV when stretched. Those make no single slope. The squeezed side alone gives a dE/d ln V of 0.06 eV and the stretched side −1.19, and neither counts as a result.", "The integral of the spin density's size, which is 0.14 μB per atom, changes by −0.12% when squeezed and by +0.11% when stretched, so d ln m/d ln V is 0.06.", "The remaining notes are on the crystal's structure and ground state.", "Without a U, the gap in r²SCAN of a compound with moments on an open d shell can be several times too narrow."]}, "run_times": {"this_property": ["r²SCAN relaxation in a fixed cell, 7 runs (28 atoms, 147 k-points, spin-polarised): from 51 s (2 steps) to 2.0 min (5 steps) on 16 vCPUs, summing to 9.9 min.", "r²SCAN single point with band energies, 3 runs (28 atoms, 147 k-points, bands at 56 k-points, spin-polarised): 55 to 67 s each on 16 vCPUs (AMD EPYC), summing to 3.1 min.", "Together these used 3.5 vCPU-hours."]}}